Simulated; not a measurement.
{"formula": "Fe3Al9Si", "space_group": "P6_3/mmc", "property": "relaxed structure and formation energy", "method": {"name": "r²SCAN", "program": "dft", "known_error": "On magnetic metals in our tests, it missed measured formation enthalpies by 0.08 eV per atom and volumes by 2% on average. Its competing phases and elements may have used one too. Put on one zero, their energies agreed within 0.13 meV per atom in nine of ten, but about one magnetic run in fifty ended in another state."}, "notes": ["A learned potential took the relaxation's first steps, and DFT finished it. No distortion of lower symmetry was looked for, except any that an order of spins or orbitals brings, so the crystal may be unstable against one.", "The hull is built from a list of measured and predicted phases of these elements, in the same method. Most of those were relaxed by a learned potential and then loosely by DFT, which in a few left the potential's cell as it was.", "In our tests the cohesive energies of 22 transition metals missed by 0.4 eV per atom on average, and a compound carries its elements' errors in proportion.", "The states at the Fermi level are averaged over about 0.1 eV.", "A label such as Al1 counts that element's sites, in the structure's order.", "The formation energy is relative to ferromagnetic bcc Fe, fcc Al and diamond Si.", "Our list of phases has no other structure of this formula, so none was compared.", "r²SCAN puts the magnetic metals Cr, Fe and Co too low in energy beside many of their compounds, so one that has been made can seem unstable, most of all where that element is among its competing phases. In our tests, the formation energies of CoSb, Co₂P, Zr₂Co, HfCo₂, FeGe, FeSi and Cr₃Si lay about 0.1 to 0.2 eV per atom above measured ones, but those of Pt's alloys with Cr or Fe (CrPt₃, FePt, FePt₃ and Fe₃Pt) lay about as far below.", "r²SCAN can give a metal moments that are too large, or that the real one lacks, and can choose the wrong order."], "values": {"formation_energy_eV_per_atom": -0.227, "energy_above_hull_meV_per_atom": 0, "cohesive_energy_eV_per_atom": 4.15, "band_gap_eV": 0.0, "states_at_fermi_level_per_eV_per_atom": 0.41, "unenhanced_sommerfeld_coefficient_mJ_per_K2_per_mol_of_atoms": 0.96, "density_g_per_cm3": 4.07, "volume_Å3_per_atom": 13.74, "magnetic_order": "antiferromagnetic", "kind_of_order_is_decided_in_this_method": true, "net_moment_μB_per_formula_unit": 0.0, "dimensions_of_bonding": 3, "is_polar": false, "nearest_neighbours_Å": {"Fe–Al": 2.38, "Fe–Si": 2.43}, "neighbours": {"Fe": "8 Al (2 at 2.38, 2 at 2.56 and 4 at 2.65 Å), 2 Si at 2.43 Å and 2 Fe at 2.69 Å [icosahedron]", "Al1": "2 Fe at 2.38 Å (169° apart) and 10 Al (4 at 2.74, 2 at 2.77 and 4 at 2.88 Å)", "Al2": "3 Fe (1 at 2.56 and 2 at 2.65 Å), 1 Si at 2.62 Å and 9 Al at 2.74 to 2.96 Å", "Si": "6 Fe at 2.43 Å and 6 Al at 2.62 Å [icosahedron]"}, "shortest_distances_of_other_pairs_Å": {"Si–Si": 3.75}, "lowest_mixture_of_other_formulas": [{"formula": "Fe4Al13", "space_group": "C2/m", "share_of_atoms": 0.905, "formation_energy_eV_per_atom": -0.221, "structure_is_from": "the Materials Project"}, {"formula": "FeSi2", "space_group": "Cmce", "share_of_atoms": 0.053, "formation_energy_eV_per_atom": -0.284, "structure_is_from": "the Materials Project"}, {"formula": "Si", "share_of_atoms": 0.041}], "energy_above_that_mixture_meV_per_atom": -12}, "structure": {"cell": {"a": 7.417, "c": 7.502}, "sites": [["Fe", "6h", 0.1207, 0.2414, 0.25], ["Al", "6h", 0.4579, 0.9158, 0.25], ["Al", "12k", 0.2004, 0.4008, 0.5634], ["Si", "2a", 0, 0, 0]], "relaxed_in": "r²SCAN", "before_relaxation": {"source": "a guess, made by putting other elements into another crystal's structure, and relaxing or resizing it with learned potentials", "space_group": "P6_3/mmc", "cell": {"a": 7.383, "c": 7.462}, "sites": [["Fe", "6h", 0.1206, 0.2412, 0.25], ["Al", "6h", 0.4583, 0.9166, 0.25], ["Al", "12k", 0.2, 0.4, 0.565], ["Si", "2a", 0, 0, 0]]}}, "notes_on_the_results": {"notes": ["The relaxed crystal is itself among the listed phases, one built by analogy with a form of Mn₃Al₉Si."]}, "run_times": {"relaxation_and_ground_state": ["The learned potential PET-OMat, first guess at the structure, which DFT may not use (26 atoms): 10 s on 4 vCPUs (AMD EPYC).", "r²SCAN single point, 2 runs (26 atoms): 12 s (162 k-points, light settings) and 15 s (3×3×3 k-mesh, spin-polarised) on 4 vCPUs (AMD EPYC).", "r²SCAN single point, 17 runs (spin-polarised): from 7 s (26 atoms, 5×5×5 k-mesh, light settings) to 35 s (26 atoms, 7×7×7 k-mesh) on 16 vCPUs (AMD EPYC), summing to 6.0 min.", "r²SCAN relaxation, 4 runs (26 atoms, 5×5×5 k-mesh, spin-polarised): from 13 s (5 steps) to 31 s (6 steps) on 16 vCPUs (AMD EPYC), summing to 90 s.", "r²SCAN single point, 7 runs (spin-polarised, light settings): from 1.8 min (52 atoms, 108 k-points) to 4.1 min (26 atoms, 162 k-points) on 16 vCPUs (AMD EPYC), summing to 21 min.", "r²SCAN single point with band energies (26 atoms, 7×7×7 k-mesh, bands at 80 k-points, spin-polarised): 66 s on 16 vCPUs (AMD EPYC).", "Together these used 7.9 vCPU-hours."]}}